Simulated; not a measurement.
{"formula": "Y3Mg3PdCu2", "space_group": "P-62m", "property": "electric field gradients and quadrupole couplings", "method": {"name": "r²SCAN", "program": "our DFT code", "known_error": "In our tests on 74 crystals, 83 quadrupole couplings of various elements lay typically 10% from the measured ones, and within 25% four times in five, though small ones can be far off."}, "notes": ["The gradients are for atoms at rest. Vzz is the tensor's principal value of largest size. A coupling is the size of eQVzz/h, for the isotope's tabulated quadrupole moment Q (Stone, IAEA, INDC(NDS)-0833, 2021).", "The gradient at Pd is what is left of large parts that cancel. In our repeats of gradients over 0.3 × 10²¹ V/m² that passed our other checks, our DFT code's and VASP's sizes differed by over a quarter at 3 of 36 sites of Pd and 12 of 55 of Pt."], "caution": "Some of these results are doubtful; see the notes after them.", "values": {"sites": {"Y": {"Vzz_1e21_V_per_m2": -1.49, "asymmetry": 0.62}, "Mg": {"Vzz_1e21_V_per_m2": 0.5, "asymmetry": 0.67, "isotope": "25Mg", "quadrupole_coupling_size_MHz": 2.42, "highest_NQR_line_MHz": 0.676}, "Pd": {"Vzz_1e21_V_per_m2": 1.44, "asymmetry": 0.0, "isotope": "105Pd", "quadrupole_coupling_size_MHz": 23.0, "highest_NQR_line_MHz": 6.9}, "Cu": {"Vzz_1e21_V_per_m2": 2.37, "asymmetry": 0.0, "Vzz_axis": "along c", "isotope": "63Cu", "quadrupole_coupling_size_MHz": 12.6, "highest_NQR_line_MHz": 6.3}}}, "structure": {"cell": {"a": 7.428, "c": 4.053}, "sites": [["Y", "3f", 0.4135, 0, 0], ["Mg", "3g", 0.7571, 0, 0.5], ["Pd", "1a", 0, 0, 0], ["Cu", "2d", "1/3", "2/3", 0.5]], "relaxed_in": "r²SCAN", "starting_structure": "a calculated one from the Open Quantum Materials Database"}, "ground_state": {"method": "r²SCAN", "program": "our DFT code", "energy_above_hull_meV_per_atom": 18, "magnetic_order": "none"}, "notes_on_the_results": {"notes": ["By Löwdin's projections, Cu's d orbitals hold 9.73 electrons, and dxy + dx²−y² − (dxz + dyz)/2 − dz² is +0.02, with z along the axis of Vzz. These counts move charge from anions to cations, so they compare only between sites with like neighbours, and to about 0.03 electron. A positive imbalance makes Vzz more positive, but uneven p orbitals, which aren't counted, often outweigh it.", "At Y, Mg and Pd, a coarser mesh of k-points may change the gradient by up to a quarter, or by 0.04 × 10²¹ V/m² where it is small."]}, "run_times": {"this_property": ["Our DFT code, r²SCAN single point with electric field gradients (9 atoms, 2,420 k-points): 20 s on 16 vCPUs (AMD EPYC).", "Our DFT code, r²SCAN single point with electric field gradients (9 atoms, 1,296 k-points): 59 s on 4 vCPUs (Intel Xeon).", "Our DFT code, r²SCAN single point (9 atoms, 588 k-points): 39 s on 4 vCPUs (AMD EPYC).", "Together these used 12 vCPU-minutes."]}}